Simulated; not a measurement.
{"formula": "Ti3VN4", "space_group": "Pm-3m", "property": "dilute substitutional solute", "of": {"solute": "Mg"}, "method": {"name": "r²SCAN supercell, relaxed in a fixed cell and corrected for its strain", "program": "dft", "known_error": "In pure non-magnetic metals, plain r²SCAN missed 22 measured heats of solution by 0.13 eV on average and up to 0.5, 32 changes of volume by 0.6 Å³ and up to 3.8, with transition metals' the worst, and 18 bindings with a vacancy by 0.07 eV and up to 0.2, and all three heats at saturation were 0.3 to 0.7 eV too high; no compound was checked; no magnet was checked in this functional."}, "notes": ["One atom of Mg took the place of one of V or Ti or N in an antiferromagnetic supercell of 96 atoms that repeats every 10.3 Å, and the atoms were relaxed in the fixed cell. Each of four unlike sites was calculated.", "No site between the atoms was calculated. Each relaxation kept its starting symmetry, so a lower form with less would have been missed. Zero-point motion and the entropy of vibrations are left out.", "An element's sites are numbered in the order in which the structure lists them.", "The remaining notes are on the crystal's structure and ground state.", "r²SCAN can give a metal moments that are too large, or that the real one lacks, and can choose the wrong order."], "values": {"replaces": "V", "heat_of_solution_from_its_element_eV": -1.65, "chemical_potential_of_the_replaced_atom_for_that_heat_from_its_element_eV": -1.68, "heat_of_solution_at_saturation_eV": -0.09, "change_of_volume_Å3_per_solute_atom": 0.5}, "structure": {"cell": {"a": 4.22}, "sites": [["Ti", "3c", 0, 0.5, 0.5], ["V", "1a", 0, 0, 0], ["N", "1b", 0.5, 0.5, 0.5], ["N", "3d", 0.5, 0, 0]], "relaxed_in": "r²SCAN", "starting_structure": "an ordered model of a disordered alloy, made by putting other elements into a structure from the Materials Project or the Crystallography Open Database and relaxing it with the learned potential PET-OMat"}, "ground_state": {"method": "r²SCAN", "program": "dft", "energy_above_hull_meV_per_atom": 1, "magnetic_order": "antiferromagnetic"}, "notes_on_the_results": {"notes": ["Its heat of solution on V is −1.65 eV, counted from hcp Mg (space group P6_3/mmc), so dissolving it gives off heat. That is for the growth of the host that favours the solute most, with a chemical potential, counted from the element at 0 K, of −1.68 eV for V, in equilibrium with N₂ gas at 1000 K and 1 bar and solid TiN from the Materials Project. It would be −1.43 eV on Ti, 8.27 eV on N2 and 8.34 eV on N1, in the growth that favours each. So those differences aren't site preferences. In a growth in which the host is poorest in V, the Mg prefers the site of V to that of Ti by 0.22 eV. In a growth in which the host is poorest in Ti, the Mg prefers the site of V to that of Ti by 0.22 eV. In a growth in which the host is poorest in N, the Mg prefers the site of V to that of Ti by 0.22 eV. At saturation the heat on V is −0.09 eV, with chemical potentials, counted from the elements at 0 K, of −1.56 eV for Mg and −1.68 eV for V, in equilibrium with solid VN from the Materials Project and solid MgTi₅N₆ from Alexandria. That heat depends on how stable solid MgTi₅N₆ really is, for which only a predicted structure was used. With little or no cost even then, it may dissolve far beyond the dilute limit, or form a compound that isn't listed.", "Relaxing moves the nearest atoms: 6 N by 0.01 Å outwards on average. By the cell's stress and the host's bulk modulus, each atom of Mg would swell the crystal by 0.5 Å³, or 5% of a mean atom's volume. The Mg itself has next to no moment. The cell has a net moment of 2.34 μB."]}, "run_times": {"this_property": ["Choice of a supercell: 2 s on 16 vCPUs (AMD EPYC).", "r²SCAN single point, 6 runs (spin-polarised): from 32 s (16 atoms, 1,152 k-points) to 11 min (96 atoms, 192 k-points) on 16 vCPUs (AMD EPYC), summing to 28 min.", "r²SCAN single point (96 atoms, 192 k-points, spin-polarised): 27 min on 32 vCPUs (Intel Xeon).", "r²SCAN relaxation in a fixed cell, 8 runs (96 atoms, 3×3×3 k-mesh, spin-polarised): from 87 s (4 steps) to 7.4 min (7 steps) on 16 vCPUs (AMD EPYC), summing to 29 min.", "Together these used 30 vCPU-hours.", "Its runs, timed or not, include those on the perfect crystal, but not any shared ones behind its elements' energies and its competing phases."]}}